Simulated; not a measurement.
{"material": "amorphous Si₆₄Al₂₉B₇ oxynitride with 59% N", "family": "silicate glasses and oxynitrides", "design": {"base": "Si", "second": "B", "second_percent": 7, "third": "Al", "third_percent": 29, "fourth": null, "fourth_percent": 0, "nitrogen": 59}, "nominal_atomic_percent": {"Al": 12.06, "B": 2.91, "N": 34.47, "O": 23.96, "Si": 26.61}, "method": "One cell of this glass, which learned potentials quenched from the melt and DFT then relaxed. One cell's values scatter about the glass's. Springs kept the hot anions from pairing. So fast a quench leaves more disorder than a real glass has, and the composition may really crystallise or unmix. VASP then calculated the cells in r²SCAN+rVV10 at one k-point, without spin. A cell counts as relaxed if no force is over 0.15 eV/Å. A learned potential proposes how the ions follow a strain or a field, and directions in which it slides are pinned. That can leave one cell's modulus a fifth too high. The moduli are Voigt's averages, an upper bound. Neighbours are counted within 1.32 times the cation's usual distance to its three nearest anions, and their means are over the cations. The mean bond length averages each kind of bond's median. The formation energy is from the elements' crystals and molecules, whose runs had their own cutoff and k-meshes, with no correction. The electrons' responses are plain r²SCAN's. The spectrum is of independent electrons on a finer mesh, with the empty bands raised by HSE06's shift. Tauc's line is fitted where α is 30,000 to 200,000 per cm, and no gap is given where it ends well below the cells' lowest transitions. The index is at 633 nm, from ε∞ in a finite field, with that spectrum's dispersion.", "check_against_measurements": {"summary": "Against measurements on dense films and bulk glasses of oxides and oxynitrides, this method's mean error, and its root-mean-square error in a change, were: density 1% low and 5% (45 cases); Young's modulus 18% low and 21% (29 cases); index 1% high and 3% (34 cases); dielectric constant κ 3% low and 37% (76 cases); Tauc gap 13% low and 23% (31 cases, and 1 with no value). Over amorphous materials of all sorts, they were 1% high and 2% for 50 bond lengths, and 1% high and 13% for 53 coordination numbers. No formation energy or thermal conductivity was compared.", "properties": {"density": {"bar": "met", "least_change_taken_as_resolved": "12%"}, "Young's modulus": {"bar": "missed, with an error in a change of 21% (23% among films), against a bar of 11% and 64% for predicting no change", "least_change_taken_as_resolved": "26%"}, "refractive index": {"bar": "missed, with an error in a change of 4.1% among films, against a bar of 3.5% and 19% for predicting no change", "least_change_taken_as_resolved": "7%"}, "dielectric constant κ": {"bar": "missed, with an error in a change of 37% (45% among films), against a bar of 15% and 90% for predicting no change", "least_change_taken_as_resolved": "57%"}, "Tauc gap": {"bar": "missed, with an error in a change of 23%, against a bar of 9% and 39% for predicting no change", "least_change_taken_as_resolved": "26%"}, "mean bond length": {"bar": "missed, with an error in a change of 2.7% among films, against a bar of 2% and 22% for predicting no change", "least_change_taken_as_resolved": "4%"}, "mean coordination number": {"bar": "missed, with an error in a change of 13% (15% among films), against a bar of 10% and 69% for predicting no change", "least_change_taken_as_resolved": "17%"}}}, "atoms_in_the_cell": {"Al": 12, "B": 3, "N": 35, "O": 24, "Si": 27}, "density_g_per_cm3": 2.85, "youngs_modulus_gpa": 169.641, "mean_coordination": 3.905, "mean_bond_length_angstrom": 1.728, "formation_energy_ev_per_atom": -1.805, "bulk_modulus_gpa": 113.162, "shear_modulus_gpa": 67.848, "failures": [], "structure_from_the_learned_potential": {"cubic_cell_side_angstrom": 10.513, "positions_angstrom": {"Al": [[8.42, 9.315, 8.346], [3.497, 8.969, 5.452], [8.712, 7.527, 1.335], [2.872, 7.513, 8.549], [5.668, 10.439, 3.821], [9.83, 3.966, 9.609], [10.301, 5.062, 7.198], [8.256, 3.3, 1.875], [2.748, 2.533, 2.765], [2.796, 4.876, 9.863], [3.799, 9.109, 0.038], [6.367, 0.056, 6.612]], "B": [[1.469, 2.923, 0.537], [0.288, 6.54, 9.752], [3.644, 5.221, 2.098]], "N": [[7.748, 7.544, 5.378], [5.017, 8.284, 1.309], [8.217, 10.086, 6.628], [10.232, 9.44, 8.052], [6.775, 4.931, 8.922], [5.041, 3.811, 4.541], [9.458, 3.304, 3.236], [4.566, 7.746, 9.34], [6.286, 0.696, 2.236], [1.663, 6.306, 9.334], [2.634, 2.932, 10.172], [4.506, 0.321, 10.098], [6.483, 3.562, 2.174], [3.028, 2.407, 6.951], [5.408, 1.185, 5.371], [0.134, 10.047, 0.126], [6.321, 2.283, 10.345], [2.736, 1.62, 4.386], [7.354, 7.035, 0.087], [4.656, 8.866, 4.044], [7.473, 5.099, 4.075], [2.746, 5.089, 5.705], [7.759, 10.363, 9.738], [2.827, 4.371, 2.912], [1.035, 3.733, 7.677], [4.127, 2.062, 1.698], [3.84, 4.837, 8.265], [0.606, 0.982, 6.246], [10.339, 7.365, 0.344], [9.603, 5.737, 8.967], [7.533, 10.041, 4.046], [1.261, 2.14, 1.727], [4.647, 5.92, 3.134], [10.047, 9.101, 5.16], [8.909, 1.308, 1.63]], "O": [[3.461, 10.383, 6.432], [2.881, 7.669, 6.591], [3.737, 5.402, 0.787], [1.911, 9.63, 4.56], [5.801, 8.878, 6.676], [5.771, 6.156, 6.772], [6.076, 0.936, 8.013], [1.193, 1.12, 8.779], [6.743, 7.39, 2.914], [5.831, 3.473, 6.994], [9.133, 6.948, 2.965], [0.361, 8.809, 2.559], [8.665, 2.911, 8.76], [0.54, 6.489, 6.629], [0.132, 0.837, 3.676], [2.38, 8.755, 1.006], [1.576, 7.185, 4.339], [7.562, 2.695, 5.099], [8.458, 9.39, 1.559], [2.282, 9.184, 9.01], [9.373, 4.454, 5.882], [7.671, 7.551, 8.051], [8.402, 4.073, 0.323], [0.563, 3.897, 0.226]], "Si": [[0.727, 8.559, 4.079], [6.002, 4.626, 3.368], [3.73, 1.744, 0.116], [8.353, 9.127, 5.162], [3.66, 4.788, 4.315], [3.692, 1.332, 5.808], [0.799, 8.657, 0.998], [6.172, 0.717, 9.578], [7.849, 6.717, 3.895], [2.732, 4.087, 7.172], [5.782, 2.161, 1.561], [5.476, 4.87, 7.776], [10.322, 1.968, 2.569], [7.381, 3.448, 9.627], [6.013, 2.817, 5.528], [1.381, 2.027, 7.439], [10.047, 10.171, 6.549], [9.031, 10.508, 0.386], [1.36, 0.72, 4.709], [6.639, 7.502, 6.67], [0.902, 10.053, 9.086], [8.615, 3.877, 4.618], [7.91, 6.243, 9.18], [7.828, 0.129, 2.527], [5.133, 7.717, 2.885], [5.675, 7.446, 0.034], [1.878, 6.565, 5.819]]}}, "structure_relaxed_by_dft": {"cubic_cell_side_angstrom": 10.504, "positions_angstrom": {"Al": [[8.419, 9.297, 8.345], [3.495, 8.962, 5.457], [8.706, 7.521, 1.338], [2.881, 7.508, 8.533], [5.66, 10.425, 3.819], [9.817, 3.959, 9.585], [10.29, 5.063, 7.19], [8.254, 3.324, 1.87], [2.742, 2.528, 2.761], [2.816, 4.885, 9.859], [3.782, 9.102, 0.025], [6.365, 0.051, 6.615]], "B": [[1.466, 2.925, 0.532], [0.307, 6.537, 9.743], [3.626, 5.217, 2.102]], "N": [[7.743, 7.531, 5.381], [5.012, 8.279, 1.309], [8.214, 10.076, 6.622], [10.233, 9.43, 8.049], [6.77, 4.923, 8.907], [5.035, 3.794, 4.53], [9.46, 3.313, 3.231], [4.568, 7.741, 9.319], [6.282, 0.702, 2.247], [1.671, 6.294, 9.315], [2.641, 2.959, 10.169], [4.501, 0.322, 10.095], [6.478, 3.57, 2.163], [3.026, 2.407, 6.948], [5.407, 1.172, 5.365], [0.135, 10.043, 0.124], [6.305, 2.276, 10.336], [2.735, 1.623, 4.383], [7.352, 7.019, 0.096], [4.649, 8.857, 4.046], [7.467, 5.092, 4.081], [2.74, 5.085, 5.704], [7.75, 10.349, 9.729], [2.81, 4.367, 2.914], [1.029, 3.729, 7.667], [4.122, 2.071, 1.691], [3.843, 4.838, 8.258], [0.601, 0.984, 6.242], [10.34, 7.361, 0.34], [9.594, 5.733, 8.948], [7.534, 10.024, 4.038], [1.265, 2.126, 1.716], [4.643, 5.916, 3.151], [10.042, 9.085, 5.16], [8.897, 1.317, 1.62]], "O": [[3.444, 10.374, 6.434], [2.878, 7.66, 6.589], [3.743, 5.406, 0.793], [1.908, 9.625, 4.561], [5.793, 8.873, 6.672], [5.767, 6.143, 6.749], [6.07, 0.94, 8.007], [1.204, 1.118, 8.77], [6.739, 7.378, 2.912], [5.821, 3.464, 6.984], [9.134, 6.948, 2.972], [0.355, 8.807, 2.559], [8.655, 2.888, 8.753], [0.526, 6.488, 6.604], [0.126, 0.845, 3.673], [2.382, 8.764, 1.025], [1.587, 7.179, 4.325], [7.555, 2.681, 5.084], [8.453, 9.381, 1.559], [2.29, 9.171, 9.022], [9.356, 4.436, 5.891], [7.654, 7.549, 8.053], [8.388, 4.076, 0.31], [0.534, 3.877, 0.232]], "Si": [[0.725, 8.552, 4.076], [5.998, 4.623, 3.366], [3.735, 1.759, 0.105], [8.347, 9.114, 5.157], [3.655, 4.777, 4.315], [3.688, 1.328, 5.808], [0.801, 8.655, 1.001], [6.159, 0.706, 9.573], [7.843, 6.707, 3.898], [2.731, 4.086, 7.176], [5.778, 2.16, 1.566], [5.472, 4.864, 7.764], [10.315, 1.972, 2.558], [7.363, 3.436, 9.61], [6.007, 2.804, 5.52], [1.379, 2.026, 7.431], [10.04, 10.159, 6.547], [9.023, 10.501, 0.381], [1.355, 0.725, 4.706], [6.63, 7.494, 6.663], [0.908, 10.044, 9.081], [8.609, 3.869, 4.614], [7.906, 6.232, 9.177], [7.824, 0.132, 2.527], [5.128, 7.715, 2.883], [5.678, 7.463, 0.025], [1.875, 6.557, 5.809]]}}, "run_times": ["melt and quench on the learned potential PET-MAD-S 1.6 (with VASP's single points, to correct its pressure), 6 runs (96 to 101 atoms): 6,507 to 10,074 s each on 4 vCPUs (AMD EPYC).", "r²SCAN+rVV10 relaxation in VASP, 6 runs (96 to 101 atoms): 271 to 456 s each on 16 vCPUs (AMD EPYC, Intel Xeon).", "r²SCAN response to a field in VASP, 4 runs (96 to 101 atoms): 451 to 1,270 s each on 16 vCPUs (AMD EPYC, Intel Xeon).", "r²SCAN+rVV10 force constants in VASP, 4 runs (96 to 101 atoms): 659 to 1,013 s each on 16 vCPUs (AMD EPYC).", "r²SCAN+rVV10 elastic constants in VASP, 6 runs (96 to 101 atoms): 576 to 1,180 s each on 16 vCPUs (AMD EPYC, Intel Xeon).", "HSE06 levels in VASP, 4 runs (96 to 101 atoms): 107 to 253 s each on 16 vCPUs (AMD EPYC, Intel Xeon).", "r²SCAN optical spectrum in VASP, 4 runs (96 to 101 atoms): 440 to 899 s each on 16 vCPUs (AMD EPYC, Intel Xeon)."]}